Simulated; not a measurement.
{"formula": "NaYbSe2", "space_group": "R-3m", "property": "altermagnetism and spin splitting", "method": {"name": "r²SCAN", "program": "dft", "known_error": "Its classing of a given order agreed with a second analysis for all 137 antiferromagnets in our tests, so it is as sure as the calculated order and structure."}, "notes": ["These values belong to the calculated collinear order, which may well not be the real one, and another order would have others.", "The values leave out spin–orbit coupling.", "The remaining notes are on the crystal's structure and ground state.", "r²SCAN binds trivalent Yb too weakly, by about 0.6 eV for each Yb atom beyond its usual error, and divalent YbCl₂ by 0.4, in our tests against measurement. It also puts Yb's filled 4f levels too high, which narrows the gap of a compound of divalent Yb or closes it.", "r²SCAN can give a metal moments that are too large, or that the real one lacks, and can choose the wrong order."], "caution": "The crystal's structure or ground state is in some doubt; see the notes after the results.", "structure": {"cell": {"a": 4.118, "c": 20.473}, "sites": [["Na", "3a", 0, 0, 0], ["Yb", "3b", 0, 0, 0.5], ["Se", "6c", 0, 0, 0.2427]], "relaxed_in": "r²SCAN", "starting_structure": "a measured one from the Crystallography Open Database"}, "values": {"is_altermagnet": false, "largest_spin_moment_within_a_sphere_μB": 0.67}, "ground_state": {"method": "r²SCAN", "program": "dft", "energy_above_hull_meV_per_atom": 11, "magnetic_order": "antiferromagnetic"}, "notes_on_the_results": {"notes": ["In the calculated order, spins are opposed in 2/3 of the Yb–Yb pairs at 4.12 Å. The real crystal's pattern can be another.", "It isn't an altermagnet, since a translation takes one spin's atoms to the other's, which makes the two spins' bands the same at every k-point. None of the orders that were searched is one.", "The remaining notes are on the crystal's structure and ground state.", "Learned potentials relaxed some other structures of this formula and put them higher, and DFT didn't calculate them, so one may still be lower.", "With an open 4f shell on Yb, the crystal may really have a gap: in our tests r²SCAN left none in NaYbS₂, to which HSE06 gave 2.2 eV."]}}